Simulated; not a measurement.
{"material": "amorphous La₂Hf₂O₇", "defect": "In in place of Hf", "method": "These results are calculated by density functional theory, in the hybrid HSE06 unless a key names another functional. The film is modelled by 6 periodic cells, with no surface, which were chosen from 8 for a low energy and a wide gap. First the learned potential PET-MAD-S 1.6 quenched them from the melt at about 80 K/ps, with springs to keep hot anions from pairing. r²SCAN then aged each by keeping whichever of over 100 local disturbances lowered it, and r²SCAN+rVV10 relaxed it to zero stress. Plain r²SCAN then relaxed its atoms once more. Each site is a random Hf atom of a cell. The film only relaxes about the defect, and isn't melted or annealed with it, so an impurity that was there during growth may be bonded otherwise. Our plane-wave PAW DFT code relaxed each charge at fixed volume and spin, first in r²SCAN (500 eV) from distorted starts and from the neighbouring charges' structures, and then in HSE06 (450 eV) from the best of those, at Γ. Spin–orbit coupling and zero-point motion are left out. Charged cells have Kumagai and Oba's correction, and vertical levels that of Gake et al., both in our own code, with the film's dielectric constants from perturbation theory in r²SCAN, at Γ in one to three of its cells.", "known_error": "In our tests, mostly on vacancies, H and main-group guests in oxides and nitrides, a site's thermodynamic level in HSE06 moved by 0.05 eV in VASP at the same structures (root mean square), by 0.2 in a cell four times as large, and by 0.2 with 60% more starts, which moved a mean of six sites by 0.1. Most hardly moved, and a few by 1 eV or more. Those starts moved HSE06's vertical levels by 0.4 eV, and formation energies in both HSE06 and r²SCAN by 0.2, apart from two sites in Si₃N₄. Where we compared them, HSE06's gaps of such cells lay from about 1.5 eV under measured ones (SiO₂ and AlN) to about 1 over (Nb₂O₅), so whether a level near an edge is in a real film's gap isn't settled.", "check_against_measurements": "In HSE06, eleven vertical levels in amorphous oxides were 0.9 eV from measured absorption, photoemission and detrapping energies (root mean square), which misses our bar of 0.6, though an absorption also has the attraction that these leave out. The error in a change was 1.2 eV, against 2.1 for predicting none. HSE06's thermodynamic levels in two silicate glasses failed against redox potentials in melts: under 80% of pairs were in order, and changes were worse than predicting none. A melt compensates each charge and these cells don't, and the errors follow the defect's charge, by about 1 eV for each unit.", "definitions": "A level is the Fermi level at which two relaxed charges are equal in energy, whatever barrier lies between them. A vertical level keeps the atoms of its first charge, and has no attraction between electron and hole. Each method's edges are its own highest filled and lowest empty levels of the same cell with nothing added. They can be tail states, and they and the film's own traps can lie on the miscoordinated atoms that a fast quench leaves. U is the level at which a charge gains an electron less that at which it loses one. It is given only at sites where every carrier is on or beside the defect, and the spin on the In changes in both steps with no bond between anions made or broken, so its mean needn't be the difference of the mean levels. A carrier counts as spread if under about half of it lies in a sphere of 15 atoms' volume. So small a cell can't hold a shallow, hydrogen-like state. A state with no unpaired electron is spin-restricted. Each method has its own state of each charge, which is the lowest that it found, except that one with a spread carrier has to be 0.7 eV lower to count, and one with a carrier trapped elsewhere 0.5 eV. Charges that weren't tried can be lower, as the film itself can trap further carriers. A bond is any contact within 0.45 Å of the covalent radii's sum that no third atom bridges at over 80°. Formation energies have the Fermi level at the method's own valence edge, and exchange atoms with tetragonal In and hcp Hf. They leave out what the glass itself gained, where undoing the defect shows a gain. If the In held all the change, its formal valence would be the charge plus 4. An atom's spin or share is that in its Voronoi cell.", "charges_tried": ["0", "−1", "−2", "−3"], "site": "5 of 6", "place_angstrom": [4.36, 4.83, 10.42], "bonds_of_the_Hf_that_was_there_in_r2scan": "O at 1.96, O at 2.08, O at 2.13, O at 2.14, O at 2.15, O at 2.15, O at 2.83 Å", "the_host_cells_atoms_by_number_of_bonds_in_r2scan": {"Hf": {"5": 2, "6": 14, "7": 4}, "La": {"5": 2, "6": 7, "7": 5, "8": 5, "9": 1}, "O": {"3": 24, "4": 44, "5": 2}}, "structure_before_relaxing_made_from_the_r2scan_host": {"lattice_angstrom": [[11.899, -0.365, -0.231], [-0.368, 11.691, 0.046], [-0.236, 0.042, 11.936]], "positions_angstrom": {"Hf1": [-0.36, 4.42, 7.81], "Hf2": [10.73, 1.44, 4.86], "Hf3": [8.72, 1.17, 11.61], "Hf4": [6.65, 6.74, 0.29], "Hf5": [11.74, 10.72, 6.38], "Hf6": [5.4, 2.03, 7.09], "Hf7": [2.79, 7.73, 11.57], "Hf8": [5.61, 8.45, 5.95], "Hf9": [6.0, 10.25, 0.56], "Hf10": [6.5, 5.55, 7.18], "Hf11": [2.76, 11.02, 0.64], "Hf12": [8.7, 8.66, 7.18], "Hf13": [7.12, 3.21, 9.58], "Hf14": [0.74, 11.74, 2.92], "Hf15": [0.23, 8.79, 0.29], "Hf16": [10.09, 6.16, 1.78], "Hf17": [4.62, 1.49, 10.52], "Hf18": [5.5, 7.94, 9.35], "Hf19": [1.85, 5.92, 2.36], "La20": [-0.14, 8.06, 8.84], "La21": [0.71, 4.79, 11.11], "La22": [3.4, 2.8, 1.83], "La23": [7.31, 3.71, 1.19], "La24": [11.99, 7.3, 4.8], "La25": [2.93, 6.33, 7.58], "La26": [9.12, 5.72, 10.31], "La27": [10.98, 2.93, 1.85], "La28": [7.02, 1.03, 3.57], "La29": [3.44, -0.05, 5.24], "La30": [1.87, 1.81, 8.21], "La31": [3.19, 10.28, 8.99], "La32": [7.8, 8.74, 3.3], "La33": [9.36, 0.71, 7.9], "La34": [5.45, 5.25, 4.05], "La35": [9.36, 4.45, 4.96], "La36": [8.66, 9.44, 10.55], "La37": [0.07, 0.48, 10.92], "La38": [1.88, 3.38, 5.0], "La39": [3.7, 8.69, 3.12], "O40": [1.29, 7.78, 7.06], "O41": [9.64, 0.12, 10.1], "O42": [6.62, 1.69, 10.95], "O43": [0.68, 1.42, 6.04], "O44": [7.0, 8.5, 1.05], "O45": [8.78, 3.09, 10.68], "O46": [7.85, 4.75, 8.45], "O47": [10.32, 2.72, 6.73], "O48": [5.09, 5.92, 8.73], "O49": [0.65, 10.6, 4.66], "O50": [2.71, 0.61, 10.42], "O51": [10.71, 8.88, 6.57], "O52": [8.85, 2.06, 4.51], "O53": [3.42, 2.11, 6.47], "O54": [6.28, 10.62, 2.55], "O55": [11.52, 3.2, 4.21], "O56": [5.49, 9.63, 10.47], "O57": [7.5, 9.18, 5.56], "O58": [4.84, 6.54, 6.11], "O59": [4.14, 9.15, 0.79], "O60": [2.59, 5.08, 9.62], "O61": [9.22, 4.46, 2.61], "O62": [2.23, 7.07, 4.05], "O63": [4.69, 6.82, 11.15], "O64": [7.81, 10.96, 0.09], "O65": [1.83, 11.06, 7.26], "O66": [4.22, 9.64, 5.16], "O67": [-0.05, 6.1, 2.98], "O68": [11.06, 9.44, 10.42], "O69": [7.27, 1.94, 8.03], "O70": [8.5, 1.77, 1.54], "O71": [8.41, 5.88, 0.6], "O72": [2.38, 1.5, 3.67], "O73": [8.27, 10.13, 8.27], "O74": [9.85, 11.44, 5.93], "O75": [7.48, 5.72, 5.44], "O76": [6.91, 7.59, 7.59], "O77": [1.32, 3.99, 1.63], "O78": [6.42, 4.71, 10.98], "O79": [11.2, 5.35, 9.08], "O80": [2.66, 5.85, 12.44], "O81": [10.92, 1.37, 0.15], "O82": [5.02, 3.19, 9.2], "O83": [7.24, 7.44, 10.39], "O84": [5.66, 3.89, 6.37], "O85": [4.77, 9.0, 7.75], "O86": [11.01, 5.53, 6.2], "O87": [10.32, 7.76, 0.46], "O88": [5.79, 7.75, 3.93], "O89": [1.85, 9.72, 11.23], "O90": [11.32, 0.68, 3.07], "O91": [0.34, 10.52, 1.32], "O92": [1.78, 7.91, 1.48], "O93": [3.21, 4.65, 3.4], "O94": [5.77, 2.87, 2.82], "O95": [1.49, 4.3, 7.12], "O96": [9.46, 7.66, 8.78], "O97": [2.02, 0.97, 1.05], "O98": [0.25, 3.07, 9.37], "O99": [-0.05, 0.22, 8.43], "O100": [5.94, 5.64, 1.81], "O101": [0.79, 7.34, 10.96], "O102": [4.95, 0.15, 0.26], "O103": [3.96, 3.14, 11.55], "O104": [9.7, 7.32, 3.42], "O105": [10.92, 4.94, 0.22], "O106": [3.21, 7.97, 9.54], "O107": [2.75, 10.79, 2.68], "O108": [4.66, 0.71, 8.61], "O109": [5.71, 0.85, 5.55], "In110": [4.36, 4.83, 10.42]}}, "gap_in_hse06_ev": 5.45, "gap_in_r2scan_ev": 4.37, "levels": [{"charges": "0/−1", "above_valence_edge_in_hse06_ev": 0.97, "below_conduction_edge_in_hse06_ev": 4.48, "above_valence_edge_in_r2scan_ev": 0.36, "notes_on_hse06": ["Here the spin changes on the atoms beside the In, and hardly on the In itself."]}, {"charges": "−1/−2", "above_valence_edge_in_hse06_ev": 5.33, "below_conduction_edge_in_hse06_ev": 0.12, "above_valence_edge_in_r2scan_ev": 4.54}, {"charges": "−2/−3", "above_valence_edge_in_hse06_ev": 3.9, "below_conduction_edge_in_hse06_ev": 1.55, "above_valence_edge_in_r2scan_ev": 3.21}, {"charges": "−1/−3", "above_valence_edge_in_hse06_ev": 4.61, "below_conduction_edge_in_hse06_ev": 0.84, "above_valence_edge_in_r2scan_ev": 3.87}], "vertical_levels": [{"from_charge": "0", "to_charge": "−1", "above_valence_edge_in_hse06_ev": 2.44, "below_conduction_edge_in_hse06_ev": 3.01}, {"from_charge": "−2", "to_charge": "−1", "above_valence_edge_in_hse06_ev": 3.29, "below_conduction_edge_in_hse06_ev": 2.16}, {"from_charge": "−2", "to_charge": "−3", "above_valence_edge_in_hse06_ev": 5.5, "below_conduction_edge_in_hse06_ev": -0.05, "notes_on_hse06": ["Here it lies within the conduction band."]}, {"from_charge": "−3", "to_charge": "−2", "above_valence_edge_in_hse06_ev": 2.28, "below_conduction_edge_in_hse06_ev": 3.17}], "u_by_charge_in_hse06_ev": {"−2": -1.43}, "states_in_hse06": [{"charge": "0", "unpaired_electrons": 1, "carriers": "on or beside the defect", "lowest_of_the_charges_tried_at_fermi_levels": "below 0.97 eV", "formation_energy_in_r2scan_ev": 7.7, "bonds_of_the_added_In": "O at 2.13, O at 2.13, O at 2.15, O at 2.16, O at 2.22, O at 2.22 Å", "atoms_with_most_spin": [{"atom": "O60", "spin": 0.78, "from_the_added_atom_angstrom": 2.2, "bonds": "In at 2.15, La at 2.48, La at 2.51 Å"}, {"atom": "O106", "spin": 0.19, "from_the_added_atom_angstrom": 3.4, "bonds": "Hf at 2.10, La at 2.45, Hf at 2.48, La at 2.51 Å"}], "other_minima": [{"uncorrected_energy_over_this_in_hse06_ev": 0.78, "unpaired_electrons": 1}], "unpaired_electrons_tried_in_either_method": [1], "starts": {"HSE06": 3, "r²SCAN": 8}, "largest_force_ev_per_angstrom": 0.022, "relaxed_positions_of_atoms_that_moved_over_0.15_angstrom": {"La25": [2.96, 6.5, 7.4], "O56": [5.31, 9.61, 10.42], "O60": [2.48, 5.44, 9.59], "O85": [4.65, 8.83, 7.71], "O98": [0.43, 3.17, 9.39], "O103": [3.81, 3.1, 11.45], "O106": [3.03, 7.84, 9.52]}}, {"charge": "−1", "unpaired_electrons": 0, "lowest_of_the_charges_tried_at_fermi_levels": "above 0.97 eV and below 4.61 eV", "formation_energy_in_r2scan_ev": 8.06, "correction_included_in_hse06_ev": 0.18, "bonds_of_the_added_In": "O at 2.03, O at 2.14, O at 2.15, O at 2.20, O at 2.25, O at 2.25 Å", "unpaired_electrons_tried_in_either_method": [0], "starts": {"HSE06": 1, "r²SCAN": 9}, "largest_force_ev_per_angstrom": 0.023}, {"charge": "−2", "unpaired_electrons": 1, "carriers": "on or beside the defect", "formation_energy_in_r2scan_ev": 12.6, "correction_included_in_hse06_ev": 0.45, "bonds_of_the_added_In": "O at 2.09, O at 2.24, O at 2.29, O at 2.33, O at 2.45 Å", "atoms_with_most_spin": [{"atom": "In110", "spin": 0.42}, {"atom": "O103", "spin": 0.11, "from_the_added_atom_angstrom": 2.2, "bonds": "Hf at 1.97, In at 2.24, La at 2.32 Å"}, {"atom": "O78", "spin": 0.1, "from_the_added_atom_angstrom": 2.7, "bonds": "Hf at 2.04, La at 2.36, La at 2.40, Hf at 2.84 Å"}], "unpaired_electrons_tried_in_either_method": [1], "starts": {"HSE06": 2, "r²SCAN": 12}, "largest_force_ev_per_angstrom": 0.015, "relaxed_positions_of_atoms_that_moved_over_0.15_angstrom": {"Hf3": [8.83, 1.12, 11.5], "Hf13": [7.26, 3.09, 9.4], "La25": [2.96, 6.24, 7.71], "La33": [9.47, 0.76, 8.05], "O41": [9.83, -0.11, 10.18], "O45": [9.07, 2.45, 9.92], "O46": [7.93, 4.7, 8.28], "O50": [2.86, 0.39, 10.46], "O54": [6.42, 10.7, 2.57], "O63": [4.73, 7.1, 11.21], "O69": [7.28, 1.82, 7.78], "O70": [8.63, 1.93, 1.36], "O78": [7.07, 4.51, 10.86], "O82": [5.17, 3.05, 9.13], "O91": [0.11, 10.5, 1.35], "O102": [5.08, 0.2, 0.34], "O103": [3.77, 2.83, 11.46], "O105": [10.78, 4.83, 0.19], "O109": [5.61, 0.9, 5.43], "In110": [4.44, 4.76, 10.53]}}, {"charge": "−3", "unpaired_electrons": 0, "carriers": "on or beside the defect", "lowest_of_the_charges_tried_at_fermi_levels": "above 4.61 eV", "formation_energy_in_r2scan_ev": 15.81, "correction_included_in_hse06_ev": 0.89, "bonds_of_the_added_In": "O at 2.15, O at 2.30, O at 2.35, O at 2.41, La at 3.59 Å", "unpaired_electrons_tried_in_either_method": [0, 2], "starts": {"HSE06": 1, "r²SCAN": 20}, "largest_force_ev_per_angstrom": 0.023, "relaxed_positions_of_atoms_that_moved_over_0.15_angstrom": {"Hf3": [8.79, 1.23, 11.42], "Hf4": [6.59, 6.85, 0.39], "Hf13": [7.33, 2.96, 9.35], "La21": [0.86, 4.76, 11.09], "La25": [2.98, 6.18, 7.79], "La36": [8.74, 9.35, 10.67], "O40": [1.3, 7.63, 7.1], "O41": [9.81, -0.19, 10.23], "O42": [6.68, 1.5, 10.72], "O45": [9.12, 2.11, 9.5], "O48": [5.16, 6.07, 8.76], "O50": [2.84, 0.36, 10.42], "O56": [5.53, 9.79, 10.48], "O60": [2.73, 5.14, 9.81], "O63": [4.73, 7.25, 11.24], "O68": [11.15, 9.33, 10.34], "O69": [7.24, 1.8, 7.65], "O70": [8.55, 1.84, 1.39], "O78": [8.16, 3.65, 11.11], "O80": [2.7, 5.96, 12.57], "O81": [10.98, 1.58, -0.06], "O82": [5.22, 3.04, 9.07], "O84": [5.47, 3.97, 6.37], "O85": [4.88, 9.12, 7.8], "O91": [0.1, 10.53, 1.29], "O98": [0.39, 3.04, 9.33], "O100": [6.03, 5.81, 1.98], "O103": [3.7, 2.83, 11.41], "O108": [4.47, 0.72, 8.42], "O109": [5.59, 0.93, 5.37], "In110": [4.68, 4.77, 10.66]}}]}